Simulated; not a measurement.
{"formula": "ZnRu2O6", "space_group": "P321", "property": "relaxed structure and formation energy", "method": {"name": "r²SCAN", "program": "dft", "known_error": "On oxides and halides in our tests, it missed measured formation enthalpies by 0.07 eV per atom and volumes by 1% on average. Its competing phases and elements may have used any of our builds. Put on one zero, their energies agreed within 0.13 meV per atom in nine of ten, but about one magnetic run in fifty ended in another state."}, "notes": ["A learned potential took the relaxation's first steps, and DFT finished it. No distortion of lower symmetry was looked for, except any that an order of spins or orbitals brings, so the crystal may be unstable against one.", "The hull is built from a list of measured and predicted phases of these elements, in the same method. Most of those were relaxed by a learned potential and then loosely by DFT, which in a few left the potential's cell as it was.", "In our tests the cohesive energies of 22 transition metals missed by 0.4 eV per atom on average, and a compound carries its elements' errors in proportion.", "A label such as Zn1 counts that element's sites, in the structure's order.", "The formation energy is relative to hcp Zn, hcp Ru and O₂ molecules.", "Without a U, r²SCAN can turn an insulating oxide or halide with moments into a metal.", "The calculation leaves out spin–orbit coupling, which is strong on Ru, and can change or remove the moments, and with them the order and any gap.", "r²SCAN can give a metal moments that are too large, or that the real one lacks, and can choose the wrong order."], "caution": "Some of these results are doubtful; see the notes after them.", "values": {"formation_energy_eV_per_atom": -1.149, "energy_above_hull_meV_per_atom": 45, "cohesive_energy_eV_per_atom": 4.61, "band_gap_eV": 0.0, "states_at_fermi_level_per_eV_per_atom": 0.1, "unenhanced_sommerfeld_coefficient_mJ_per_K2_per_mol_of_atoms": 0.24, "density_g_per_cm3": 6.58, "volume_Å3_per_atom": 10.2, "magnetic_order": "ferrimagnetic", "kind_of_order_is_decided_in_this_method": true, "net_moment_μB_per_formula_unit": 0.01, "dimensions_of_bonding": 3, "is_polar": false, "nearest_neighbours_Å": {"Ru–O": 1.91, "Zn–O": 2.02}, "neighbours": {"Zn1 and Zn2": "6 O at 2.02 to 2.03 Å [ZnO₆ octahedron, angles 83 to 95°]", "Ru1 and Ru2": "6 O at 1.91 to 1.98 Å [RuO₆ octahedron, angles 83 to 96°]", "O1, O2 and O3": "2 Ru at 1.91 to 1.98 Å and 1 Zn at 2.02 to 2.03 Å"}, "shortest_distances_of_other_pairs_Å": {"Zn–Ru": 2.92, "Ru–Ru": 3.59}, "lowest_mixture_of_other_formulas": [{"formula": "Ru2O5", "space_group": "C2/c", "share_of_atoms": 0.778, "formation_energy_eV_per_atom": -1.031, "structure_is_from": "Alexandria"}, {"formula": "ZnO", "space_group": "P6_3mc", "share_of_atoms": 0.222, "formation_energy_eV_per_atom": -1.636, "structure_is_from": "the Materials Project"}], "energy_above_that_mixture_meV_per_atom": 16}, "structure": {"cell": {"a": 8.578, "c": 4.321}, "sites": [["Zn", "1a", 0, 0, 0], ["Zn", "2d", "1/3", "2/3", 0.4996], ["Ru", "3e", 0.654, 0, 0], ["Ru", "3f", 0.3202, 0, 0.5], ["O", "6g", 0.1023, 0.5439, 0.7496], ["O", "6g", 0.1105, 0.8797, 0.7548], ["O", "6g", 0.2155, 0.7805, 0.254]], "relaxed_in": "r²SCAN", "before_relaxation": {"source": "a calculated one from the Alexandria database", "space_group": "P321", "cell": {"a": 8.698, "c": 4.353}, "sites": [["Zn", "1a", 0, 0, 0], ["Zn", "2d", "1/3", "2/3", 0.4988], ["Ru", "3e", 0.6555, 0, 0], ["Ru", "3f", 0.3218, 0, 0.5], ["O", "6g", 0.1019, 0.5442, 0.7482], ["O", "6g", 0.1117, 0.8803, 0.7554], ["O", "6g", 0.2145, 0.78, 0.2528]]}}, "notes_on_the_results": {"notes": ["The states at the Fermi level are averaged over about 0.1 eV. Its bands overlap so little that this average may be what gives it most of them, so they and the Sommerfeld coefficient are only rough.", "Through its 6 O, each Zn shares edges with 3 Ru, and corners with 6 Ru. Through its 6 O, Ru1 shares an edge with 1 Zn, and corners with 4 Zn and 6 Ru (Ru–O–Ru 134°). Through its 6 O, Ru2 shares edges with 2 Zn, and corners with 2 Zn and 6 Ru (Ru–O–Ru 134°).", "The crystal lies 45 meV per atom above another structure of this formula, one built by analogy with a form of MgRu₂O₆, in space group P4_2/mnm. That structure has a formation energy of −1.194 eV per atom and 10.6 Å³ per atom, and is listed with 18 atoms in its primitive cell. On its own mesh of k-points, that structure's gap is 0.3 eV in r²SCAN (a full calculation may find another magnetic order, and a gap that differs by about 1 eV).", "Its opposed Ru moments are equal, as in an antiferromagnet, and it counts as ferrimagnetic only because no symmetry relates their sites.", "It has no gap, as the valence and conduction bands overlap, by at least 0.15 eV."]}, "run_times": {"relaxation_and_ground_state": ["The learned potential PET-MAD, first guess at the structure, which DFT may not use (27 atoms): 10 s on 4 vCPUs (AMD EPYC).", "r²SCAN single point, 2 runs (27 atoms, 36 k-points, spin-polarised): 91 to 92 s each on 4 vCPUs.", "r²SCAN single point, 8 runs (spin-polarised): from 23 s (27 atoms, 128 k-points, light settings) to 14 min (54 atoms, 64 k-points, light settings) on 16 vCPUs (AMD EPYC), summing to 38 min.", "r²SCAN relaxation, 2 runs (27 atoms, 180 k-points, spin-polarised, 6 steps): 3.7 to 3.9 min each on 16 vCPUs (AMD EPYC).", "r²SCAN single point (27 atoms, 128 k-points, light settings): 30 s on 4 vCPUs (AMD EPYC).", "r²SCAN single point, 10 runs (spin-polarised): from 16 s (27 atoms, 128 k-points, light settings) to 70 s (54 atoms, 4×4×4 k-mesh, light settings) on 16 vCPUs (AMD EPYC), summing to 7.2 min.", "r²SCAN relaxation, 5 runs (spin-polarised): from 44 s (27 atoms, 180 k-points, 5 steps) to 2.2 min (54 atoms, 72 k-points, 6 steps) on 16 vCPUs (AMD EPYC), summing to 8.2 min.", "r²SCAN single point with band energies, 3 runs (27 atoms, 360 k-points, spin-polarised): from 58 s (bands at 27 k-points) to 3.0 min (bands at 318 k-points) on 16 vCPUs (AMD EPYC), summing to 5.6 min.", "Together these used 18 vCPU-hours."]}}